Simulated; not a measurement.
{"formula": "Sc3GaS6", "space_group": "Cmc2_1", "property": "elastic stiffness", "method": {"name": "r²SCAN, from the stresses under strains of about 1% with the atoms relaxed, at 0 K", "program": "dft", "known_error": "In our tests of r²SCAN on semiconductors and insulators without moments, the bulk modulus was typically 6% from the measured one (167 crystals), and the shear modulus 4%, mostly too high (57)."}, "notes": ["The constants are the independent ones, in Voigt's notation, with x along a and y in the plane of a and b.", "The first three moduli are a polycrystal's, as Hill's means of Reuss's and Voigt's bounds, and they give the sound speeds and the Debye temperature. The hydrostatic bulk modulus is a single crystal's, in the limit of zero pressure. The minimum conductivity is Cahill's estimate of what vibrations alone would carry in the same solid fully disordered, at high temperature, and isn't the crystal's.", "An elastically stable crystal can still have unstable vibrations.", "The remaining notes are on the crystal's structure and ground state.", "The gap in r²SCAN is typically 20 to 30% too narrow, by our tests."], "structure": {"cell": {"a": 10.172, "b": 12.707, "c": 6.168}, "sites": [["Sc", "4a", 0, 0.0947, 0], ["Sc", "8b", 0.185, 0.4024, 0.0979], ["Ga", "4a", 0, 0.2957, 0.6268], ["S", "4a", 0, 0.2833, 0.2634], ["S", "4a", 0, 0.4599, 0.7831], ["S", "8b", 0.1636, 0.0345, 0.2971], ["S", "8b", 0.1691, 0.2259, 0.819]], "relaxed_in": "r²SCAN", "starting_structure": "a calculated one from the Alexandria database"}, "values": {"bulk_modulus_GPa": 76.4, "shear_modulus_GPa": 36.3, "young_modulus_GPa": 94.0, "poisson_ratio": 0.3, "elastically_stable": true, "elastic_constants_GPa": {"C11": 169, "C12": 37.2, "C13": 44.8, "C22": 128, "C23": 34.6, "C33": 165, "C44": 26.4, "C55": 31.7, "C66": 22.3}, "density_g_per_cm3": 3.31, "hydrostatic_bulk_modulus_GPa": 75.6, "bulk_modulus_bounds_GPa": [75.6, 77.2], "shear_modulus_bounds_GPa": [33.5, 39.1], "universal_anisotropy_index": 0.86, "bulk_over_shear_modulus": 2.11, "young_moduli_along_x_y_z_GPa": [150, 116, 148], "linear_compressibilities_along_x_y_z_per_TPa": [3.63, 5.72, 3.87], "longitudinal_sound_speed_km_per_s": 6.14, "transverse_sound_speed_km_per_s": 3.31, "mean_sound_speed_km_per_s": 3.7, "debye_temperature_K": 406, "minimum_lattice_thermal_conductivity_W_per_m_K": 0.97}, "ground_state": {"method": "r²SCAN", "program": "dft", "energy_above_hull_meV_per_atom": 75, "magnetic_order": "none"}, "run_times": {"this_property": ["r²SCAN relaxation in a fixed cell for the elastic constants, 7 runs (20 atoms, 54 k-points): from 16 s to 39 s (both of those: 5 steps) on 16 vCPUs, summing to 2.8 min."]}}